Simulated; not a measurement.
{"formula": "La6SiAs2Te3", "space_group": "C2/m", "property": "electric field gradients and quadrupole couplings", "method": {"name": "r²SCAN+rVV10", "program": "dft", "known_error": "In our tests on 74 crystals, 83 quadrupole couplings of various elements lay typically 10% from the measured ones, and within 25% four times in five, though small ones can be far off."}, "notes": ["The gradients are for atoms at rest. Vzz is the tensor's principal value of largest size. A coupling is the size of eQVzz/h, for the isotope's tabulated quadrupole moment Q (Stone, IAEA, INDC(NDS)-0833, 2021). A site's number counts its element's sites in the structure's order.", "Spin–orbit coupling is left out, which can move the gradients at and beside Te. In our tests it moved some heavy elements' by next to nothing, and Bi's in Bi₂Se₃ by over half."], "caution": "Some of these results are doubtful; see the notes after them.", "structure": {"cell": {"a": 19.635, "b": 4.443, "c": 9.032, "beta": 104.65}, "sites": [["La", "4i", 0.1594, 0, 0.0955], ["La", "4i", 0.172, 0, 0.5692], ["La", "4i", 0.4952, 0, 0.7664], ["Si", "2a", 0, 0, 0], ["As", "4i", 0.3326, 0, 0.665], ["Te", "2c", 0, 0, 0.5], ["Te", "4i", 0.3323, 0, 0.1672]], "relaxed_in": "r²SCAN+rVV10", "starting_structure": "a calculated one from the Alexandria database"}, "values": {"sites": {"La1": {"Vzz_1e21_V_per_m2": -2.97, "asymmetry": 0.06, "isotope": "139La", "quadrupole_coupling_size_MHz": 14.8, "highest_NQR_line_MHz": 3.17}, "La2": {"Vzz_1e21_V_per_m2": 0.24, "asymmetry": 0.01, "isotope": "139La", "quadrupole_coupling_size_MHz": 1.2, "highest_NQR_line_MHz": 0.256}, "La3": {"Vzz_1e21_V_per_m2": 2.86, "asymmetry": 0.22, "isotope": "139La", "quadrupole_coupling_size_MHz": 14.3, "highest_NQR_line_MHz": 3.04}, "Si": {"Vzz_1e21_V_per_m2": 0.38, "asymmetry": 0.2}, "As": {"Vzz_1e21_V_per_m2": 1.07, "asymmetry": 0.38, "Vzz_axis": "at 56° to its shortest bond (to La)", "isotope": "75As", "quadrupole_coupling_size_MHz": 8.07, "highest_NQR_line_MHz": 4.13}, "Te1": {"Vzz_1e21_V_per_m2": -0.73, "asymmetry": 0.29}, "Te2": {"Vzz_1e21_V_per_m2": 0.38, "asymmetry": 0.32}}}, "ground_state": {"method": "r²SCAN+rVV10", "program": "dft", "energy_above_hull_meV_per_atom": 1, "magnetic_order": "none"}, "notes_on_the_results": {"notes": ["By Löwdin's projections, As's p orbital along the axis of Vzz holds 1.33 electrons, and the two across it 1.32 each on average. These counts move charge from anions to cations, so they compare only between sites with like neighbours, and to about 0.03 electron. In our tests an imbalance of under 0.2 electron followed the gradient poorly.", "At La1, La2, La3, Si, Te1 and Te2, a coarser mesh of k-points may change the gradient by up to a quarter, or by 0.04 × 10²¹ V/m² where it is small."]}, "run_times": {"this_property": ["r²SCAN+rVV10 single point with electric field gradients, 2 runs (12 atoms): 25 s (270 k-points) and 38 s (525 k-points) on 16 vCPUs (AMD EPYC).", "r²SCAN+rVV10 single point (12 atoms, 270 k-points): 30 s on 16 vCPUs (AMD EPYC).", "Together these used 25 vCPU-minutes."]}}